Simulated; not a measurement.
{"formula": "BiMnSbO6", "space_group": "P4_2nm", "property": "magnetic ground state among collinear orders", "method": {"name": "r²SCAN+U (U = 1.7 eV on Mn)", "program": "dft", "known_error": "On oxides and halides with a U in our tests, it told rightly whether a magnet has a net moment or is an antiferromagnet in 158 of 184, missed measured ordered moments by 0.3 μB on average, and gave an order to 10 of 11 that really have none. Its competing phases and elements may have used any of our builds. Put on one zero, their energies agreed within 0.13 meV per atom in nine of ten, but about one magnetic run in fifty ended in another state."}, "notes": ["The moments are spins alone, and a site's is that within a sphere whose radius is about 0.4 of its atom's shortest bond.", "A label such as O2 counts that element's sites, in the structure's order.", "The values with spin–orbit coupling rest on a further run, with no atom moved and the spins started along c. All the others leave it out."], "caution": "Some of these results are doubtful; see the notes after them.", "structure": {"cell": {"a": 4.773, "c": 9.79}, "sites": [["Bi", "2a", 0, 0, 0], ["Mn", "2a", 0, 0, 0.3298], ["Sb", "2a", 0, 0, 0.6659], ["O", "4c", 0.1844, 0.1844, 0.5053], ["O", "4c", 0.197, 0.197, 0.8219], ["O", "4c", 0.2056, 0.2056, 0.1691]], "relaxed_in": "r²SCAN+U (U = 1.7 eV on Mn)", "starting_structure": "a calculated one from the Alexandria database"}, "values": {"magnetic_order": "antiferromagnetic", "kind_of_order_is_decided_in_this_method": false, "net_moment_μB_per_formula_unit": 0.0, "site_moments_μB": {"Mn": [3.84, -3.84], "O2": [0.04, -0.04]}, "with_spin_orbit": {"sizes_of_spin_moments_μB": {"Mn": 3.85}}, "without_it_on_the_same_k_points": {"sizes_of_spin_moments_μB": {"Mn": 3.84}}, "list_of_orders": [{"order": "the ground state's order (spins opposed in all of the Mn–Mn pairs at 4.75 Å and half at 5.96 Å)", "energy_meV_per_magnetic_atom": -50}, {"order": "spins opposed in none of the Mn–Mn pairs at 4.75 Å and all at 5.96 Å", "energy_meV_per_magnetic_atom": -16.3}, {"order": "spins opposed in none of the Mn–Mn pairs at 4.75 Å and half at 5.96 Å", "energy_meV_per_magnetic_atom": -9.9}, {"order": "spins opposed in half of the Mn–Mn pairs at 4.75 Å and half at 5.96 Å", "energy_meV_per_magnetic_atom": -0.6}, {"order": "parallel spins", "energy_meV_per_magnetic_atom": 0}]}, "ground_state": {"method": "r²SCAN+U", "program": "dft", "energy_above_hull_meV_per_atom": 158}, "notes_on_the_results": {"notes": ["By their coarse meshes of k-points, the list's energies can be several meV off.", "The crystal lies 158 meV per atom above another structure of this formula, one built by analogy with a form of BiMnTeO₆, in space group P-31c.", "Spins are opposed in all of the Mn–Mn pairs at 4.77 Å and in half at 5.95 Å. The spins form (111) layers 1.6 Å apart, two up and two down.", "This is the lowest state found from seven collinear starts. The list's distances and energies, per Mn, are from rougher runs with fewer k-points, on the structure relaxed from parallel spins. With the two compared states relaxed and with the full k-points, this state lies 46 meV per Mn below parallel spins. The list leaves out further states, from −36 up.", "The electrons with a U may settle in several states, and this is the lowest that a search found in this cell.", "The crystal comes out as a metal with its U, which suits insulators: a U favours moments, and an order of charges or orbitals that would open a gap can be missed."]}}